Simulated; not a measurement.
{"formula": "Y2Co2Ag", "space_group": "Cmmm", "property": "phonon-limited electrical resistivity", "method": {"name": "An attempt at harmonic phonons and their coupling to each spin's electrons by linear response in PBEsol, without spin–orbit coupling", "program": "dft", "known_error": "It leaves out magnons and disorder of the spins, and in our tests it gave 0.24 to 0.79 times the measured resistivities of seven magnets that are ordered at 300 K, and Fe's current a polarisation of 21%, against 77% measured in a film (arXiv:2412.20531)."}, "notes": ["It's in PBEsol since we don't run r²SCAN's linear response on magnets.", "The remaining notes are on the crystal's structure and ground state.", "r²SCAN puts the magnetic metals Cr, Fe and Co too low in energy beside many of their compounds, so one that has been made can seem unstable, most of all where that element is among its competing phases.", "r²SCAN can give a metal moments that are too large, or that the real one lacks, and can choose the wrong order."], "values": {"resistivity_300K_microohm_cm": null}, "structure": {"cell": {"a": 3.809, "b": 13.494, "c": 3.908}, "sites": [["Y", "4i", 0, 0.1325, 0], ["Co", "4j", 0, 0.2908, 0.5], ["Ag", "2c", 0.5, 0, 0.5]], "relaxed_in": "r²SCAN", "starting_structure": "a calculated one from the Alexandria database"}, "ground_state": {"method": "r²SCAN", "program": "dft", "energy_above_hull_meV_per_atom": 46, "magnetic_order": "antiferromagnetic"}, "notes_on_the_results": {"notes": ["No value is given. PBEsol loses its moments, so the response would be of another state than the ground state's. Either state may be the real one."]}, "run_times": {"this_property": ["PBEsol single point, 2 runs (10 atoms): 8 s (540 k-points) and 22 s (48 k-points, spin-polarised) on 4 vCPUs.", "PBEsol single point (10 atoms, 540 k-points, spin-polarised): 68 s on 16 vCPUs (Intel Xeon).", "PBEsol relaxation (10 atoms, 225 k-points, spin-polarised, 8 steps): 47 s on 16 vCPUs (Intel Xeon).", "Together these used 33 vCPU-minutes."]}}